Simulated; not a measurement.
{"material": "amorphous Hf₅₇Al₃₁Si₆Ti₆ oxide", "nominal_atomic_percent": {"Al": 10.9, "Hf": 20.04, "O": 64.85, "Si": 2.11, "Ti": 2.11}, "how_its_cells_were_made": "The learned potential PET-MAD-S 1.6 cooled 6 melts of about 100 atoms (starting temperature 4100 to 4400 K) at 91 to 98 K/ps, with its pressure corrected to DFT's, to 45% of their starting temperature, and then to 300 K in a few ps. VASP, in r²SCAN+rVV10 without spin, then relaxed each glass's atoms and volume at 0 K. Springs kept the hot anions from pairing. So fast a quench leaves more disorder than a real glass has, and the composition may really crystallise or unmix.", "cell": "Number 5 of 6. One cell's values scatter about the glass's.", "atoms_in_the_cell": {"Al": 10, "Hf": 20, "O": 65, "Si": 2, "Ti": 3}, "structure": {"method": "A learned potential's quench, last relaxed in r²SCAN+rVV10 by our DFT code.", "cubic_cell_side_angstrom": 10.693, "positions_angstrom": {"Al": [[8.6, 5.11, 8.66], [7.94, 6.17, 2.6], [2.5, 9.67, 6.84], [0.83, 9.11, 2.29], [6.25, 3.01, 8.92], [3.73, 7.68, 8.32], [3.58, 9.18, 0.68], [3.29, 9.82, 3.56], [8.02, 3.85, 0.65], [4.79, 10.13, 8.7]], "Hf": [[5.18, 5.32, 7.46], [5.57, 1.32, 4.26], [7.38, 7.98, 8.53], [5.17, 4.17, 1.51], [2.99, 4.22, 9.63], [9.51, 0.92, 1.5], [7.69, 0.35, 9.57], [0.47, 0.32, 4.76], [5.61, 0.96, 1.25], [2.93, 3.6, 4.79], [2.41, 1.72, 1.84], [0.86, 6.39, 7.78], [5.94, 8.71, 5.77], [8.67, 3.02, 3.99], [9.51, 7.8, 0.26], [7.96, 0.91, 6.4], [0.17, 6.05, 4.6], [0.14, 2.94, 9.96], [0.19, 3.47, 6.55], [6.45, 8.78, 2.61]], "O": [[3.18, 0.19, 8.24], [8.76, 2.93, 1.93], [7.13, 2.3, 5.07], [1.42, 5.89, 3.08], [7.47, 8.73, 4.38], [8.4, 9.12, 9.87], [10.61, 7.34, 6.14], [7.43, 4.75, 3.92], [9.61, 5.75, 1.53], [7.03, 5.11, 1.36], [6.14, 6.78, 3.15], [4.29, 9.05, 7.1], [4.43, 4.68, 3.32], [6.59, 3.01, 10.65], [0.56, 1.89, 0.98], [9.75, 5.1, 7.36], [7.98, 8.09, 6.69], [9.42, 2.21, 5.91], [9.31, 1.51, 10.18], [1.33, 4.43, 0.31], [1.19, 4.31, 8.45], [6.23, 0.05, 5.78], [0.09, 2.04, 8.08], [6.47, 9.76, 8.23], [1.45, 0.15, 2.9], [10.13, 9.69, 1.27], [4.62, 3.57, 8.54], [8.23, 6.55, 9.6], [2.69, 8.81, 2.17], [9.28, 10.27, 5.46], [0.71, 7.62, 1.17], [0.05, 6.99, 9.41], [4.57, 4.55, 5.76], [4.0, 2.04, 5.14], [4.05, 5.22, 0.25], [2.1, 8.08, 7.62], [7.57, 0.43, 0.87], [7.2, 1.8, 8.09], [3.91, 8.76, 9.7], [5.21, 9.48, 1.18], [9.14, 4.09, 9.98], [9.11, 0.02, 7.98], [5.51, 0.64, 9.85], [5.8, 6.63, 5.87], [7.97, 7.78, 1.65], [2.21, 2.23, 9.66], [9.77, 1.27, 3.49], [4.81, 8.97, 4.11], [6.97, 4.54, 8.16], [0.82, 10.65, 9.38], [4.05, 2.54, 0.86], [0.09, 8.93, 3.94], [4.0, 0.62, 2.78], [0.83, 10.5, 6.83], [2.45, 10.0, 5.1], [1.54, 5.01, 5.88], [10.09, 4.25, 4.63], [5.54, 7.13, 8.39], [5.97, 2.51, 2.59], [3.28, 5.9, 8.29], [9.1, 6.8, 3.96], [6.53, 0.05, 3.0], [2.23, 3.19, 3.02], [1.37, 2.26, 5.43], [2.85, 0.09, 0.28]], "Si": [[2.3, 0.63, 9.55], [10.66, 0.41, 8.07]], "Ti": [[9.17, 8.42, 5.11], [5.77, 5.45, 4.37], [0.73, 5.79, 1.44]]}}, "density": {"method": "The volume that VASP's r²SCAN+rVV10 gave after the learned potential's quench.", "known_error": "It was 4% from the measured density (root mean square) in 45 oxide glasses and dense films.", "g_per_cm3": 6.9}, "thermal_conductivity": {"method": "Calculated by the harmonic theory of Allen and Feldman, in r²SCAN+rVV10 without spin, by our plane-wave PAW DFT code. That relaxed the cell's atoms again at its volume, to 0.003 eV/Å, and found its force constants by perturbation theory, at 500 eV and Γ. They were interpolated to 4×4×4 wavevectors, with the long-ranged forces of the Born charges. A mode's diffusivity sums its couplings to the others by the heat flux, and we gave that sum's delta function a Gaussian's standard deviation of 1.3 meV, which is four spacings of the lower half of the modes. The modes have Bose–Einstein statistics, and the structure is frozen at every temperature. Anharmonicity, the long free paths of sound waves, any electrons' heat and a film's interfaces are left out.", "known_error": "It usually reads low, and it failed its check on films. For about 55 bulk oxide glasses at room temperature, it gave a median 0.8 of the measured value, and 0.65 to 1.1 for eight in ten. About a quarter of those were measured as diffusivities, which we multiplied by our own heat capacities. For 19 oxide and nitride films the median was 0.8 too, but that range was 0.5 to 1.6, and it predicted the changes between one laboratory's films no better than assuming none. In–Zn and In–Ga–Zn oxides read 0.45 to 0.75, and no oxide of Hf or Zr could be checked. Other temperatures are nearly unchecked, and the cold values can be much lower still, as Si₃N₄'s was at 100 K.", "at_300_k_w_per_m_k": 0.82, "along_x_y_and_z_at_300_k_w_per_m_k": [0.832, 0.741, 0.888], "by_temperature_w_per_m_k": {"100 K": 0.359, "150 K": 0.523, "200 K": 0.652, "250 K": 0.749, "300 K": 0.82, "400 K": 0.913, "500 K": 0.965, "600 K": 0.998}}, "dielectric_response": {"method": "Perturbation theory in r²SCAN+rVV10 by our DFT code, on a shifted 2×2×2 mesh, with the ions' part from the harmonic modes at Γ. One soft mode can dominate that part in a cell.", "known_error": "These weren't themselves checked against measurements. In 356 oxide cells both constants were a median 2% above those of a method in VASP, whose static constant erred by about 25% against measured oxides. That one was 1.6 to 1.8 times too high for five of nine films with much La or Zr, and only 0.4 to 0.6 of the four highest measured constants, those of Nb₂O₅, SrTa₂O₆, LaLuO₃ and a bismuth borate.", "electronic_dielectric_constant": 3.82, "static_dielectric_constant": 15.4, "mean_born_charges_e": {"Al": 3.0, "Hf": 4.87, "O": -2.27, "Si": 3.44, "Ti": 4.45}}, "run_times": ["r²SCAN+rVV10 relaxation, perturbation theory with a field and Allen–Feldman sums in our DFT code (100 atoms): 646 s on 16 vCPUs (AMD EPYC)."]}